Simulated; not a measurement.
{"formula": "Cs2Mn3S4", "space_group": "Ibam", "property": "orbital make-up of the electronic states", "method": {"name": "r²SCAN+rVV10, with Löwdin's projections of the states", "program": "our DFT code", "known_error": "In our tests on 61 crystals, our DFT code and VASP agreed within 0.05 eV on a centre and 1 point on a share nine times in ten, but another choice of orbitals often changes a share by 10 to 60% of itself, and typically moves a centre by 0.1 eV, or by 0.3 for an early metal's d and 0.7 for a metal's p."}, "notes": ["Our DFT code projects the states on free atoms' orbitals, made orthogonal by Löwdin's method, and our own script averages over energy, so counts and shares are approximate.", "A shell's centre is the mean energy of the middle 80% of its filled states, over all its element's atoms, and its marks are the means around their 10% and 90% points. Its count includes its share of the bonds, so a formally empty shell has one too.", "Energies are from the valence-band top, and states are counted down to −12 eV, or −17 for Cs 5p and S 3p. A shell may have gaps between its marks, so its centre is a mean and needn't be a level. Weight in a distant band can pull a mark far out, and the centre too.", "The shares of the highest filled and the lowest empty state are means over any states that are degenerate with them. Those within 0.3 eV can differ, since a flatter band nearby can outweigh that state.", "The rest of the states lies in shells that aren't named, such as most elements' outer s, or in no orbital, as between the atoms. Most metals' empty p shells aren't projected on, so their neighbours' counts and shares take in part of that weight.", "The empty d shell of Cs isn't projected on, so the other atoms' shares take in part of that weight.", "These states are calculated without spin–orbit coupling, which would split Cs 5p.", "The remaining notes are on the crystal's structure and ground state.", "Without a U, the gap in r²SCAN+rVV10 of a compound with moments on an open d shell can be several times too narrow.", "r²SCAN+rVV10 can choose the wrong magnetic order, or give one to a crystal that really has none."], "caution": "The crystal's structure or ground state is in some doubt; see the notes after the results.", "values": {"filled_shells": {"Cs 5p": {"electrons_per_atom": 6.0, "centre_eV": -8.45, "lower_mark_eV": -8.9, "upper_mark_eV": -7.9}, "Mn 3d": {"electrons_per_atom": 5.4, "centre_eV": -2.39, "lower_mark_eV": -3.9, "upper_mark_eV": -0.5}, "S 3p": {"electrons_per_atom": 5.1, "centre_eV": -2.65, "lower_mark_eV": -4.2, "upper_mark_eV": -0.6}}, "shares_within_0.3_eV_of_the_valence_band_top_percent": {"S 3p": 52, "Mn 3d": 43, "the rest": 5}, "shares_within_0.3_eV_of_the_conduction_band_bottom_percent": {"Mn 3d": 74, "S 3p": 4, "the rest": 21}, "shares_of_the_highest_filled_state_percent": {"S 3p": 54, "Mn 3d": 41, "the rest": 4}, "shares_of_the_lowest_empty_state_percent": {"Mn 3d": 69, "S 3p": 3, "the rest": 28}}, "structure": {"cell": {"a": 5.802, "b": 11.371, "c": 14.058}, "sites": [["Cs", "8j", 0.2331, 0.3797, 0], ["Mn", "4a", 0, 0, 0.25], ["Mn", "8g", 0, 0.262, 0.25], ["S", "16k", 0.2263, 0.1329, 0.1543]], "relaxed_in": "r²SCAN+rVV10", "starting_structure": "a measured one from the Crystallography Open Database"}, "ground_state": {"method": "r²SCAN+rVV10", "program": "our DFT code", "energy_above_hull_meV_per_atom": 0, "magnetic_order": "antiferromagnetic"}, "notes_on_the_results": {"notes": ["The highest energy at which Cs 5p holds most of the states is −7.91 eV, and the next band begins 3.15 eV above that.", "The remaining notes are on the crystal's structure and ground state.", "Only estimates put some other structures of this formula higher, so one may still be lower. They rest partly on a stored DFT result in our DFT code's r²SCAN, shifted by a fit to the scale of our DFT code's r²SCAN+rVV10, and partly on a structure that a learned potential relaxed, and DFT didn't."]}, "run_times": {"this_property": ["Our DFT code, r²SCAN+rVV10 single point with density of states (18 atoms, 5×5×5 k-mesh, 11×11×11 k-mesh for the density of states, spin-polarised): 5.1 min on 16 vCPUs (AMD EPYC)."]}}